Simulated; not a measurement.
{"formula": "Cs3V4O8(TeO3)2Cl", "space_group": "Pnnm", "property": "electric field gradients and quadrupole couplings", "method": {"name": "r²SCAN+U (U = 1 eV on V)", "program": "dft", "known_error": "In our tests on 74 crystals, none a known magnet or with a U, 83 quadrupole couplings lay typically 10% from the measured ones, but small ones can be far off, and in four salts with nearly degenerate d orbitals Fe's Mössbauer splittings were mostly 1.6 to 3 times too large."}, "notes": ["The gradients are for atoms at rest. Vzz is the tensor's principal value of largest size. A coupling is the size of eQVzz/h, for the isotope's tabulated quadrupole moment Q (Stone, IAEA, INDC(NDS)-0833, 2021). A site's number counts its element's sites in the structure's order.", "Spin–orbit coupling is left out, which can move the gradients at and beside Te. In our tests it moved some heavy elements' by next to nothing, and Bi's in Bi₂Se₃ by over half.", "The gradients are those of the magnetic state, whose order, uneven filling of the orbitals or slight distortion can give a site a gradient or an asymmetry that the structure's symmetry forbids. Where it makes a site's atoms differ, the largest is given. An NQR line leaves out the hyperfine field of that order, which would split it.", "The remaining notes are on the crystal's structure and ground state.", "r²SCAN+U can choose the wrong magnetic order, or give one to a crystal that really has none.", "A U can give moments to a compound with one d electron that really has none, as it does the metal SrVO₃, and VO₂, whose ions really pair."], "caution": "The crystal's structure or ground state is in some doubt; see the notes after the results.", "structure": {"cell": {"a": 6.825, "b": 24.385, "c": 5.47}, "sites": [["Cs", "2a", 0, 0, 0], ["Cs", "4g", 0.1762, 0.2293, 0], ["V", "4g", 0.3506, 0.8615, 0], ["V", "4g", 0.4538, 0.3833, 0], ["Te", "4g", 0.0553, 0.5843, 0], ["Cl", "2d", 0, 0.5, 0.5], ["O", "4g", 0.2818, 0.7985, 0], ["O", "4g", 0.3344, 0.5709, 0], ["O", "4g", 0.5163, 0.3195, 0], ["O", "8h", 0.0628, 0.6348, 0.2567], ["O", "8h", 0.1879, 0.8975, 0.2475]], "relaxed_in": "r²SCAN+U (U = 1 eV on V)", "starting_structure": "a measured one from the Crystallography Open Database"}, "values": {"sites": {"Cs1": {"Vzz_1e21_V_per_m2": -11.1, "asymmetry": 0.26, "isotope": "133Cs", "quadrupole_coupling_size_MHz": 0.919, "highest_NQR_line_MHz": 0.196}, "Cs2": {"Vzz_1e21_V_per_m2": -4.39, "asymmetry": 0.74, "isotope": "133Cs", "quadrupole_coupling_size_MHz": 0.364, "highest_NQR_line_MHz": 0.073}, "V1": {"Vzz_1e21_V_per_m2": 8.74, "asymmetry": 0.01, "isotope": "51V", "quadrupole_coupling_size_MHz": 11.0, "highest_NQR_line_MHz": 2.35}, "V2": {"Vzz_1e21_V_per_m2": -2.14, "asymmetry": 0.33, "isotope": "51V", "quadrupole_coupling_size_MHz": 2.69, "highest_NQR_line_MHz": 0.57}, "Te": {"Vzz_1e21_V_per_m2": -47.4, "asymmetry": 0.46}, "Cl": {"Vzz_1e21_V_per_m2": -2.92, "asymmetry": 0.34, "Vzz_axis": "towards a neighbouring Cs", "isotope": "35Cl", "quadrupole_coupling_size_MHz": 5.76, "highest_NQR_line_MHz": 2.94}, "O1": {"Vzz_1e21_V_per_m2": -0.51, "asymmetry": 0.21, "isotope": "17O", "quadrupole_coupling_size_MHz": 0.315, "highest_NQR_line_MHz": 0.094}, "O2": {"Vzz_1e21_V_per_m2": 9.39, "asymmetry": 0.18, "isotope": "17O", "quadrupole_coupling_size_MHz": 5.81, "highest_NQR_line_MHz": 1.73}, "O3": {"Vzz_1e21_V_per_m2": 1.55, "asymmetry": 0.26, "isotope": "17O", "quadrupole_coupling_size_MHz": 0.957, "highest_NQR_line_MHz": 0.283}, "O4": {"Vzz_1e21_V_per_m2": 10.6, "asymmetry": 0.31, "isotope": "17O", "quadrupole_coupling_size_MHz": 6.59, "highest_NQR_line_MHz": 1.94}, "O5": {"Vzz_1e21_V_per_m2": 2.94, "asymmetry": 0.8, "isotope": "17O", "quadrupole_coupling_size_MHz": 1.82, "highest_NQR_line_MHz": 0.497}}}, "ground_state": {"method": "r²SCAN+U", "program": "dft", "energy_above_hull_meV_per_atom": 0, "magnetic_order": "antiferromagnetic"}, "notes_on_the_results": {"notes": ["By Löwdin's projections, Cl's p orbital along the axis of Vzz holds 1.86 electrons, and the two across it 1.88 each on average. These counts move charge from anions to cations, so they compare only between sites with like neighbours, and to about 0.03 electron. In our tests an imbalance of under 0.2 electron followed the gradient poorly.", "The remaining notes are on the crystal's structure and ground state.", "The electrons with a U may settle in several states, and this is the lowest that a search found in this cell."]}, "run_times": {"this_property": ["r²SCAN+U single point with electric field gradients (96 atoms, 24 k-points, spin-polarised): 9.6 min on 16 vCPUs (AMD EPYC).", "r²SCAN+U single point (96 atoms, 24 k-points, spin-polarised): 4.2 min on 32 vCPUs (AMD EPYC).", "Together these used 4.8 vCPU-hours."]}}